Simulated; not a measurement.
{"formula": "SrZnPBr", "space_group": "R-3m", "property": "refractive index and optical absorption", "method": {"name": "r²SCAN+rVV10 by independent particles, moved to HSE06's gap, without excitons, local fields, phonons or spin–orbit coupling", "program": "dft", "known_error": "In our tests on 54 crystals with direct gaps over 1.2 eV, it missed the refractive index measured below the gap by 3% on average, while Abbe numbers were about a quarter too high, and absorption near the edge was often only half the measured."}, "notes": ["Local fields would lower the index and the absorption most for light polarised perpendicular to its layers. In our tests on four layered semiconductors, that index less the one within the layers was 0.2 to 0.6 too high, so a large birefringence may be half the real one, and a small one many times too small or of the wrong sign.", "The onsets share the error of HSE06's gap. In our tests on 150 semiconductors to which it gave 1 to 4 eV, HSE06 missed the measured gap by 0.3 eV on average, and was up to about 1 eV too narrow in ionic ones.", "The remaining notes are on the crystal's structure and ground state.", "The gap in r²SCAN+rVV10 is typically 20 to 30% too narrow, by our tests."], "caution": "Some of these results are doubtful; see the notes after them.", "values": {"refractive_index_at_long_wavelengths": 2.44, "electronic_permittivity": 5.95, "refractive_index_at_589_nm": 2.66, "refractive_index_at_589_nm_by_polarisation": {"across c": 2.73, "along c": 2.5}, "birefringence_at_long_wavelengths": 0.122, "birefringence_at_589_nm": 0.222, "abbe_number": null, "onset_of_direct_absorption_at_1_per_μm_eV": 2.62, "onset_above_band_gap_eV": 0.79, "onset_of_direct_absorption_at_10_per_μm_eV": 3.12, "direct_absorption_at_589_nm_per_μm": 0.037, "efficiency_of_an_ideal_solar_cell_0.5_μm_thick_by_direct_absorption_percent": 8.2}, "structure": {"cell": {"a": 4.161, "c": 40.978}, "sites": [["Sr", "6c", 0, 0, 0.0855], ["Zn", "6c", 0, 0, 0.3112], ["P", "6c", 0, 0, 0.3718], ["Br", "6c", 0, 0, 0.2047]], "relaxed_in": "r²SCAN+rVV10", "starting_structure": "a calculated one from the Alexandria database"}, "ground_state": {"method": "r²SCAN+rVV10", "program": "dft", "energy_above_hull_meV_per_atom": 59, "magnetic_order": "none"}, "notes_on_the_results": {"notes": ["Every transition is moved up by 0.54 eV, which makes the least direct gap 1.83 eV, as in HSE06. That is also its band gap.", "The transition across r²SCAN+rVV10's least direct gap, at Γ, is forbidden or nearly so: its Kane energy 2|p|²/m is under 0.01 eV. The first transition at that point whose mean Kane energy is 1 eV or more lies 0.82 eV higher.", "Direct absorption that is under 1 per μm, but can still matter in a thick piece, begins at the least direct gap of 1.83 eV.", "Some polarisation reaches 1 per μm at 2.61 eV, and at 3.43 eV all of them do, a spread of 0.81 eV. By axis, it is first reached at 2.61 eV across c and 3.43 eV along c.", "Up to 9 eV, the mean ε₂, smoothed by 0.1 eV, has peaks of 13 at 4.4 eV and 7.8 at 6.5 eV.", "Light of 589 nm lies above the direct gap, so the index there is the real part of a complex one, which we haven't tested and which can change fast with the wavelength. The mean index rises by 0.2501 from 656 to 486 nm, for an Abbe number of 6.6, which doesn't count, since the crystal absorbs at or near those wavelengths.", "Sunlight (AM1.5G) offers 18.9 mA/cm² above the band gap of 1.83 eV, of which a film 500 nm thick on a mirror, with no reflection at its front, absorbs 6.0. With only the radiative loss of a perfect absorber with that gap, a film's efficiency would be 8.2%."]}, "run_times": {"this_property": ["HSE06 single point with band energies (8 atoms, 100 k-points, bands at 2 k-points): 37 s on 16 vCPUs (Intel Xeon).", "r²SCAN+rVV10 single point with independent-particle optics (8 atoms, 100 k-points, 82 bands, k·p interpolation between the k-points): 48 s on 4 vCPUs (Intel Xeon).", "r²SCAN+rVV10 single point with independent-particle optics (8 atoms, 100 k-points, 1 k-point for the optics, 23 empty bands): 22 s on 4 vCPUs (Intel Xeon).", "Together these used 15 vCPU-minutes."]}}